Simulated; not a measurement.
{"formula": "MnPtAsO6", "space_group": "C2/c", "property": "electric field gradients and quadrupole couplings", "method": {"name": "r²SCAN+U (U = 1.7 eV on Mn)", "program": "dft", "known_error": "In our tests on 74 crystals, none a known magnet or with a U, 83 quadrupole couplings lay typically 10% from the measured ones, but small ones can be far off, and in four salts with nearly degenerate d orbitals Fe's Mössbauer splittings were mostly 1.6 to 3 times too large."}, "notes": ["The gradients are for atoms at rest. Vzz is the tensor's principal value of largest size. A coupling is the size of eQVzz/h, for the isotope's tabulated quadrupole moment Q (Stone, IAEA, INDC(NDS)-0833, 2021). A site's number counts its element's sites in the structure's order.", "Spin–orbit coupling is left out, which can move the gradients at and beside Pt. In our tests it moved some heavy elements' by next to nothing, and Bi's in Bi₂Se₃ by over half.", "The gradients are those of the magnetic state, whose order, uneven filling of the orbitals or slight distortion can give a site a gradient or an asymmetry that the structure's symmetry forbids. Where it makes a site's atoms differ, the largest is given. An NQR line leaves out the hyperfine field of that order, which would split it.", "The remaining notes are on the crystal's structure and ground state.", "r²SCAN+U can choose the wrong magnetic order, or give one to a crystal that really has none.", "With a U, an order of the d orbitals can distort a crystal far more than it really does."], "caution": "Some of these results are doubtful; see the notes after them.", "structure": {"cell": {"a": 5.048, "b": 8.452, "c": 8.714, "beta": 93.64}, "sites": [["Mn", "4a", 0, 0, 0], ["Pt", "4e", 0, 0.3307, 0.25], ["As", "4e", 0, 0.6634, 0.25], ["O", "8f", 0.139, 0.49, 0.6341], ["O", "8f", 0.1492, 0.1805, 0.6327], ["O", "8f", 0.1826, 0.1673, 0.1284]], "relaxed_in": "r²SCAN+U (U = 1.7 eV on Mn)", "starting_structure": "a calculated one from the Alexandria database"}, "values": {"sites": {"Mn": {"Vzz_1e21_V_per_m2": -3.98, "asymmetry": 0.44, "isotope": "55Mn", "quadrupole_coupling_size_MHz": 31.8, "highest_NQR_line_MHz": 9.2}, "Pt": {"Vzz_1e21_V_per_m2": null}, "As": {"Vzz_1e21_V_per_m2": 4.05, "asymmetry": 0.49, "Vzz_axis": "at 76° to its shortest bond (to O)", "isotope": "75As", "quadrupole_coupling_size_MHz": 30.4, "highest_NQR_line_MHz": 15.8}, "O1": {"Vzz_1e21_V_per_m2": -15.7, "asymmetry": 0.29, "isotope": "17O", "quadrupole_coupling_size_MHz": 9.75, "highest_NQR_line_MHz": 2.88}, "O2": {"Vzz_1e21_V_per_m2": -15.6, "asymmetry": 0.11, "isotope": "17O", "quadrupole_coupling_size_MHz": 9.68, "highest_NQR_line_MHz": 2.9}, "O3": {"Vzz_1e21_V_per_m2": -14.8, "asymmetry": 0.02, "isotope": "17O", "quadrupole_coupling_size_MHz": 9.15, "highest_NQR_line_MHz": 2.74}}}, "ground_state": {"method": "r²SCAN+U", "program": "dft", "energy_above_hull_meV_per_atom": 50, "magnetic_order": "ferromagnetic", "kind_of_order_is_decided_in_this_method": false}, "notes_on_the_results": {"notes": ["In 10²¹ V/m², Vzz comes out as −5.43 (asymmetry 0.00) at Pt. That isn't given as a value, since it's what is left of large parts that cancel, on which our codes have disagreed.", "By Löwdin's projections, As's p orbital along the axis of Vzz holds 0.65 electrons, and the two across it 0.66 each on average. These counts move charge from anions to cations, so they compare only between sites with like neighbours, and to about 0.03 electron. In our tests an imbalance of under 0.2 electron followed the gradient poorly.", "At Mn, O1, O2 and O3, a coarser mesh of k-points may change the gradient by up to a quarter, or by 0.04 × 10²¹ V/m² where it is small.", "The remaining notes are on the crystal's structure and ground state.", "The crystal's relaxation began in space group P-31c with 18 atoms in the primitive cell, and didn't keep that symmetry.", "The gap depends on the magnetic order: on the k-points of the final runs in r²SCAN+U, an order with opposed spins at +10.1 meV per Mn has a gap of about 0.3 eV, where the given order has none.", "The electrons with a U may settle in several states, and this is the lowest that a search found in this cell.", "The crystal comes out as a metal with its U, which suits insulators: a U favours moments, and an order of charges or orbitals that would open a gap can be missed."]}, "run_times": {"this_property": ["r²SCAN+U single point with electric field gradients, 2 runs (18 atoms, spin-polarised): 56 s (500 k-points) and 1.9 min (1,080 k-points) on 16 vCPUs (AMD EPYC).", "r²SCAN+U single point (18 atoms, 500 k-points, spin-polarised): 69 s on 16 vCPUs (AMD EPYC).", "Together these used 63 vCPU-minutes."]}}